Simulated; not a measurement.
{"formula": "Sr2Al2O5", "space_group": "Ima2", "property": "lattice thermal conductivity", "of": {"temperature_K": 300}, "method": {"name": "harmonic phonons by finite displacements in r²SCAN", "program": "Our DFT code for the forces and phonopy 4.13 for the interpolation, with our own scripts for the force constants and sums", "known_error": "In our tests of r²SCAN, 11 of 136 crystals with a measured structure had an imaginary mode, and in 7 crystals whose lowest mode was at 20i to 73i cm⁻¹, VASP's lay within 9 cm⁻¹ of it."}, "notes": ["Wavevectors q are in the reciprocal axes of the conventional cell.", "The remaining notes are on the crystal's structure and ground state.", "The gap in r²SCAN is typically 20 to 30% too narrow, by our tests."], "structure": {"cell": {"a": 14.867, "b": 5.547, "c": 5.423}, "sites": [["Sr", "8c", 0.1116, 0.0122, 0], ["Al", "4a", 0, 0, 0.4963], ["Al", "4b", 0.25, 0.572, 0.0237], ["O", "4b", 0.25, 0.6739, 0.33], ["O", "8c", 0.0072, 0.7478, 0.2474], ["O", "8c", 0.1414, 0.0489, 0.4858]], "relaxed_in": "r²SCAN", "starting_structure": "a calculated one from the Alexandria database"}, "values": {"conductivity_W_per_m_K": null}, "ground_state": {"method": "r²SCAN", "program": "our DFT code", "energy_above_hull_meV_per_atom": 52, "magnetic_order": "none"}, "notes_on_the_results": {"notes": ["No conductivity was calculated, since the Boltzmann equation needs every phonon to be real.", "There are imaginary modes at 2 of the 5 wavevectors that were calculated. The lowest calculated mode is 78i cm⁻¹ at q = (0, 1/2, 1/2). It has 43% of its kinetic energy on Al, 37% on Sr and 19% on O. Al moves furthest. So the crystal would distort at 0 K, unless zero-point motion prevents it. Heat can make such a structure stable, which harmonic phonons can't show."]}, "run_times": {"this_property": ["Our DFT code, r²SCAN single point, 31 runs (18 atoms, 64 k-points): 20 to 31 s each on 4 vCPUs (AMD EPYC), summing to 12 min.", "Our DFT code, r²SCAN single point, 100 runs (36 atoms, 32 k-points): 8 to 19 s each on 16 vCPUs (AMD EPYC), summing to 23 min.", "Our DFT code, r²SCAN DFPT permittivity and Born charges with their ground state (18 atoms, 36 k-points, further k-points of its own for the field's response): 12 s on 16 vCPUs (AMD EPYC).", "phonopy, phonon spectrum and thermal properties from given force constants (18 atoms): 11 s on 4 vCPUs (Intel Xeon).", "phonopy, phonon density of states from given force constants (18 atoms): 6 s on 4 vCPUs (Intel Xeon).", "Together these used 6.9 vCPU-hours."]}}